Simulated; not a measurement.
{"formula": "Y2SnAt2", "space_group": "R-3m", "property": "spin–orbit splittings at the band edges", "method": {"name": "r²SCAN with spin–orbit coupling", "program": "dft", "known_error": "In our tests on 11 semiconductors with no atom heavier than tellurium, r²SCAN's split-off energies were typically 5% under the measured ones (in Carrier and Wei, arXiv:cond-mat/0403409), while its gaps are usually too narrow, and its spin splittings have had only one test against measurement (Sakano et al., arXiv:1205.3005)."}, "notes": ["The bands, and so the gap, were made self-consistent with spin–orbit coupling, with no atom moved.", "The remaining notes are on the crystal's structure and ground state.", "Nearly all the compounds of At from which the hull is built are copies of like elements' compounds, so a missing competing phase is likelier than usual.", "Spin–orbit coupling, left out unless a result names it, is strong in At. In our r²SCAN tests it raised four astatides' formation energies by 0.2 eV per At atom, lowered KAtF₄'s by as much, and narrowed the astatides' gaps by up to 0.9 eV.", "With spin–orbit coupling a gap in r²SCAN+rVV10 is usually too narrow, so it needn't be nearer the real one than the gap without."], "caution": "The crystal's structure or ground state is in some doubt; see the notes after the results.", "values": {"r²SCAN_gap_without_the_coupling_eV": 0.22, "r²SCAN_gap_with_the_coupling_eV": 0.0}, "structure": {"cell": {"a": 4.405, "c": 32.589}, "sites": [["Y", "6c", 0, 0, 0.3844], ["Sn", "3a", 0, 0, 0], ["At", "6c", 0, 0, 0.2196]], "relaxed_in": "r²SCAN+rVV10", "starting_structure": "a guess, made by putting other elements into another crystal's structure, with its cell estimated from like compounds, by learned potentials and a fit to DFT's volumes"}, "ground_state": {"method": "r²SCAN+rVV10", "program": "dft", "energy_above_hull_meV_per_atom": 0, "magnetic_order": "none"}, "notes_on_the_results": {"notes": ["With the coupling any gap is under 0.05 eV in this functional, so there are no band edges to tell of.", "The remaining notes are on the crystal's structure and ground state.", "In r²SCAN+rVV10, a gap as narrow as this crystal's is often half the real one, or less.", "Spin–orbit coupling takes the ground state's density of states at the Fermi level from 0.00 to 0.09 per eV per atom."]}, "run_times": {"this_property": ["r²SCAN single point, 2 runs (5 atoms): 8 s (50 k-points) and 24 s (338 k-points) on 4 vCPUs (Intel Xeon).", "r²SCAN single point with band energies, 2 runs (5 atoms, 121 k-points): 21 s (bands at 33 k-points) and 30 s (bands at 95 k-points) on 4 vCPUs (Intel Xeon).", "r²SCAN+SOC single point with band energies (5 atoms, 100 k-points, with a search for the band edges over many further k-points): 2.5 min on 16 vCPUs (Intel Xeon).", "Together these used 45 vCPU-minutes."]}}